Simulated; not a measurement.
{"material": "amorphous Zn₀.₉Sc₀.₁O₁.₀₅ on 4H-SiC", "family": "amorphous insulators on GaN and silicon carbide", "design": {"channel": "4H-SiC", "host": "Zn", "guest": "Sc", "share": 0.1, "nitrogen": 0}, "what": "one cell of amorphous Zn₀.₉Sc₀.₁O₁.₀₅", "formula": "Sc6Zn58O67", "method": "Quenched from the melt with the learned potential PET-MAD, which also gave the vibrations, and relaxed with its cell in r²SCAN (our DFT code). The gap with vibrations is from one snapshot, so its difference from the gap at rest is noisy. A gap is at Γ. It passes over one filled level for every 20 anions, and up to as many empty ones that are spread over fewer than ten atoms. The optical permittivity is from r²SCAN in VASP.", "check_against_measurements": {"summary": "Barriers for holes were compared with 18 photoemission values from three groups, mostly of simple oxides on GaN. A change of insulator within one group's values was 0.63 eV off, against 1.03 eV for predicting no change, but among the metal oxides alone it was hardly better than predicting no change. Barriers for electrons failed the same check (1.6 eV off, no better than no change), and oxynitrides, the interface's own dipole and the other properties are unchecked.", "properties": {"barrier for holes": {"bar": "missed, with an error in a change of 0.63 eV, where 0.5 was allowed and predicting no change gives 1.03", "least_change_taken_as_resolved": "0.65 eV"}}, "failed": {"barrier for electrons": "an error in a change of 1.63 eV, against a bar of 0.50 and 1.60 for predicting no change"}}, "known_limit": "Against 12 measured cases on GaN and SiC, ten of this method's conduction edges were within about 0.8 eV, as often high as low. MgO's was about 3 eV too low, and that of an oxide of Al and Ti 1.5 eV too high. So a change in the barrier for electrons between insulators was no better than predicting none.", "caveats": ["By our own rule, a cell is partly crystallised if its cations' strongest Bragg peak is over half a perfect crystal's. Glassy ones have 0.15 to 0.4 of it, and some lie between.", "The hybrid's gaps of these glasses can miss those of real films by about 2 eV either way. Silica's is 9.9 eV against a measured 8.9 (Afanas'ev and Stesmans, 2000), and MgO's barriers on GaN are 2.3 eV for holes and 0.1 for electrons, against a measured 1.2 and 2.8 (Supardan and colleagues, 2019)."], "quench_ps": 15.3, "partly_crystallised": false, "density_g_cm3": 4.708, "optical_permittivity_zz": 3.773, "gap_ev": {"r2scan": 1.666, "hse06": 2.857, "dielectric_dependent_pbe0": 3.728, "dielectric_dependent_pbe0_with_vibrations": 3.456}, "cations": {"Sc": {"anions_around": 5.167, "median_bond_angstrom": 2.071}, "Zn": {"anions_around": 3.879, "median_bond_angstrom": 1.968}}, "largest_force_left_ev_angstrom": 0.047, "structure_from_learned_potential": {"lattice_angstrom": [[12.237, 0.0, 0.0], [0.0, 12.237, 0.0], [0.0, 0.0, 12.237]], "sites_fractional": [["Zn", 0.5306, 0.4665, 0.4561], ["O", 0.4447, 0.2121, 0.9679], ["O", 0.5452, 0.3469, 0.1398], ["Zn", 0.3533, 0.5869, 0.5261], ["Zn", 0.9998, 0.9883, 0.9692], ["Zn", 0.4963, 0.212, 0.67], ["O", 0.9898, 0.5591, 0.6595], ["O", 0.1971, 0.0017, 0.6978], ["Zn", 0.8397, 0.2162, 0.0595], ["O", 0.0069, 0.2164, 0.6756], ["Sc", 0.2083, 0.5659, 0.1274], ["Zn", 0.4909, 0.5938, 0.0142], ["O", 0.5596, 0.4682, 0.9433], ["Sc", 0.9956, 0.3855, 0.6811], ["Zn", 0.0596, 0.2998, 0.9429], ["O", 0.6784, 0.9461, 0.631], ["Zn", 0.5106, 0.1857, 0.3687], ["Zn", 0.3579, 0.282, 0.5231], ["O", 0.1666, 0.2185, 0.8595], ["Zn", 0.799, 0.7094, 0.4245], ["Zn", 0.8156, 0.2056, 0.3865], ["Zn", 0.2629, 0.1675, 0.2933], ["O", 0.4182, 0.8411, 0.3114], ["Zn", 0.4015, 0.7343, 0.182], ["O", 0.8983, 0.338, 0.3589], ["O", 0.518, 0.6223, 0.1691], ["Zn", 0.5237, 0.7511, 0.3779], ["O", 0.6276, 0.675, 0.9567], ["O", 0.4871, 0.0665, 0.7301], ["O", 0.5096, 0.0974, 0.23], ["O", 0.1586, 0.5769, 0.8285], ["O", 0.4122, 0.4297, 0.5506], ["O", 0.538, 0.1746, 0.5212], ["O", 0.8867, 0.0575, 0.0471], ["O", 0.3481, 0.3971, 0.8157], ["Zn", 0.3992, 0.7313, 0.7545], ["O", 0.9775, 0.3947, 0.8439], ["Zn", 0.7327, 0.0103, 0.0177], ["Zn", 0.9454, 0.6113, 0.1095], ["Zn", 0.5518, 0.8207, 0.974], ["Zn", 0.7062, 0.1872, 0.8483], ["O", 0.361, 0.2671, 0.3695], ["Sc", 0.6844, 0.5915, 0.2379], ["Zn", 0.0207, 0.8306, 0.3572], ["O", 0.5175, 0.6019, 0.7226], ["O", 0.7577, 0.3051, 0.9408], ["O", 0.9354, 0.1041, 0.3204], ["O", 0.7269, 0.2028, 0.6952], ["O", 0.1436, 0.9188, 0.9891], ["Zn", 0.4428, 0.4627, 0.7038], ["O", 0.7523, 0.5015, 0.7692], ["Zn", 0.2104, 0.6929, 0.9275], ["Zn", 0.869, 0.1879, 0.6202], ["O", 0.0945, 0.6649, 0.037], ["Zn", 0.6626, 0.3491, 0.2542], ["Zn", 0.4263, 0.9674, 0.2049], ["O", 0.6924, 0.1515, 0.0945], ["O", 0.8848, 0.5772, 0.961], ["Zn", 0.3062, 0.9004, 0.9844], ["O", 0.7528, 0.6794, 0.5773], ["O", 0.5825, 0.4745, 0.3151], ["Zn", 0.236, 0.3064, 0.7379], ["O", 0.1625, 0.801, 0.4086], ["O", 0.0086, 0.9757, 0.808], ["Zn", 0.1665, 0.9092, 0.8191], ["O", 0.3055, 0.4627, 0.2106], ["O", 0.553, 0.3383, 0.7434], ["O", 0.2514, 0.6973, 0.2132], ["Zn", 0.7516, 0.8181, 0.6465], ["Zn", 0.0548, 0.8139, 0.0774], ["O", 0.1477, 0.4329, 0.0135], ["O", 0.814, 0.7526, 0.7814], ["Zn", 0.6733, 0.0824, 0.2375], ["Zn", 0.336, 0.0513, 0.7139], ["O", 0.6701, 0.2168, 0.3303], ["Zn", 0.0154, 0.2331, 0.3152], ["O", 0.8543, 0.3623, 0.5937], ["Zn", 0.4817, 0.3437, 0.8912], ["Zn", 0.087, 0.3677, 0.1515], ["Zn", 0.6604, 0.0917, 0.5746], ["Zn", 0.8448, 0.9786, 0.4141], ["Zn", 0.2555, 0.4059, 0.3475], ["Zn", 0.5312, 0.1961, 0.1028], ["O", 0.4962, 0.6392, 0.4798], ["O", 0.1558, 0.4106, 0.6553], ["O", 0.6609, 0.4615, 0.5457], ["O", 0.8044, 0.6845, 0.1444], ["Zn", 0.0343, 0.537, 0.9154], ["O", 0.3283, 0.5968, 0.0043], ["O", 0.0012, 0.8729, 0.2101], ["O", 0.649, 0.0465, 0.8851], ["Sc", 0.7025, 0.3729, 0.6738], ["Zn", 0.4591, 0.4667, 0.2065], ["O", 0.2815, 0.0225, 0.2599], ["Zn", 0.293, 0.1726, 0.9313], ["Zn", 0.6093, 0.6172, 0.593], ["Zn", 0.5846, 0.9391, 0.7521], ["O", 0.2279, 0.5347, 0.4398], ["Zn", 0.4934, 0.0704, 0.8955], ["Zn", 0.2093, 0.6616, 0.3584], ["O", 0.0339, 0.5139, 0.2016], ["Zn", 0.833, 0.4393, 0.8961], ["O", 0.8056, 0.1011, 0.5049], ["O", 0.69, 0.8636, 0.0495], ["O", 0.3288, 0.2107, 0.6546], ["O", 0.4276, 0.8609, 0.0782], ["O", 0.1544, 0.2865, 0.2795], ["O", 0.8119, 0.561, 0.3601], ["O", 0.7684, 0.9649, 0.2689], ["O", 0.92, 0.8298, 0.9746], ["Zn", 0.2639, 0.478, 0.9129], ["Sc", 0.7878, 0.7278, 0.9794], ["Sc", 0.1554, 0.5715, 0.6654], ["O", 0.3424, 0.0295, 0.9022], ["Zn", 0.851, 0.6146, 0.6973], ["O", 0.28, 0.8024, 0.8499], ["O", 0.9819, 0.2754, 0.0788], ["Zn", 0.6635, 0.3966, 0.0396], ["Zn", 0.9193, 0.8549, 0.8149], ["O", 0.8926, 0.8344, 0.4444], ["O", 0.7562, 0.4482, 0.1643], ["O", 0.6697, 0.7395, 0.3233], ["O", 0.5058, 0.8294, 0.8226], ["Zn", 0.0875, 0.1034, 0.7329], ["Zn", 0.7373, 0.8261, 0.2016], ["O", 0.2994, 0.6534, 0.6561], ["Zn", 0.9183, 0.0051, 0.1965], ["Zn", 0.8941, 0.4595, 0.2571], ["Zn", 0.2608, 0.8909, 0.3367], ["Zn", 0.625, 0.5753, 0.8352], ["Zn", 0.8121, 0.4497, 0.4706]]}, "structure_after_r2scan": {"lattice_angstrom": [[11.645, 0.083, -0.17], [0.083, 12.055, -0.19], [-0.17, -0.19, 12.905]], "sites_fractional": [["Zn", 0.5319, 0.4781, 0.4528], ["O", 0.4608, 0.21, 0.945], ["O", 0.5495, 0.3463, 0.1362], ["Zn", 0.3213, 0.5709, 0.5055], ["Zn", 0.0175, 0.9766, 0.9921], ["Zn", 0.5106, 0.2141, 0.6704], ["O", 0.954, 0.5351, 0.6202], ["O", 0.204, 0.9981, 0.6979], ["Zn", 0.8429, 0.2132, 0.0534], ["O", 0.9867, 0.196, 0.6859], ["Sc", 0.2063, 0.5619, 0.1185], ["Zn", 0.4918, 0.5954, 0.0132], ["O", 0.5629, 0.4701, 0.9379], ["Sc", 0.9793, 0.3641, 0.6735], ["Zn", 0.0609, 0.3113, 0.9218], ["O", 0.7129, 0.9595, 0.6412], ["Zn", 0.5155, 0.1975, 0.3654], ["Zn", 0.3643, 0.2766, 0.5129], ["O", 0.171, 0.221, 0.8438], ["Zn", 0.7968, 0.7155, 0.4314], ["Zn", 0.8039, 0.2596, 0.4411], ["Zn", 0.2734, 0.1502, 0.2674], ["O", 0.4289, 0.8441, 0.3046], ["Zn", 0.4123, 0.7321, 0.1779], ["O", 0.9257, 0.3169, 0.3604], ["O", 0.5272, 0.6144, 0.1633], ["Zn", 0.5202, 0.7483, 0.3842], ["O", 0.6177, 0.6852, 0.9497], ["O", 0.4925, 0.0672, 0.729], ["O", 0.5083, 0.1127, 0.2223], ["O", 0.1318, 0.5951, 0.832], ["O", 0.4095, 0.4285, 0.5353], ["O", 0.5255, 0.1654, 0.5147], ["O", 0.9011, 0.0491, 0.0664], ["O", 0.3378, 0.4139, 0.8113], ["Zn", 0.4193, 0.7453, 0.7868], ["O", 0.9702, 0.4019, 0.8263], ["Zn", 0.7402, 0.0048, 0.0234], ["Zn", 0.8975, 0.5368, 0.12], ["Zn", 0.5508, 0.8352, 0.9858], ["Zn", 0.6947, 0.1869, 0.8516], ["O", 0.3534, 0.253, 0.3642], ["Sc", 0.6861, 0.5902, 0.2478], ["Zn", 0.0137, 0.8539, 0.3638], ["O", 0.5098, 0.6278, 0.7259], ["O", 0.7516, 0.3036, 0.9417], ["O", 0.9949, 0.0475, 0.3378], ["O", 0.7032, 0.2145, 0.7072], ["O", 0.1421, 0.8773, 0.0341], ["Zn", 0.4064, 0.4894, 0.6887], ["O", 0.7496, 0.5127, 0.763], ["Zn", 0.1987, 0.7237, 0.9486], ["Zn", 0.8405, 0.1568, 0.6422], ["O", 0.0855, 0.6548, 0.0382], ["Zn", 0.674, 0.3513, 0.2479], ["Zn", 0.4596, 0.9645, 0.213], ["O", 0.6989, 0.1522, 0.0979], ["O", 0.8606, 0.5608, 0.9726], ["Zn", 0.2873, 0.9424, 0.0607], ["O", 0.742, 0.7016, 0.5754], ["O", 0.5825, 0.4745, 0.3172], ["Zn", 0.2388, 0.3091, 0.7314], ["O", 0.1635, 0.8039, 0.3872], ["O", 0.0477, 0.977, 0.8469], ["Zn", 0.2191, 0.9307, 0.8314], ["O", 0.3008, 0.4517, 0.1996], ["O", 0.5336, 0.3646, 0.7253], ["O", 0.2527, 0.7014, 0.2093], ["Zn", 0.8248, 0.8464, 0.6078], ["Zn", 0.0236, 0.7855, 0.1009], ["O", 0.1484, 0.4325, 0.0065], ["O", 0.9109, 0.7694, 0.7147], ["Zn", 0.6824, 0.1044, 0.2393], ["Zn", 0.3398, 0.0611, 0.6766], ["O", 0.6767, 0.2338, 0.3397], ["Zn", 0.0239, 0.1985, 0.3227], ["O", 0.8312, 0.3423, 0.5755], ["Zn", 0.4795, 0.3499, 0.8706], ["Zn", 0.0912, 0.3505, 0.1369], ["Zn", 0.6441, 0.0696, 0.5574], ["Zn", 0.8503, 0.0007, 0.4119], ["Zn", 0.25, 0.3881, 0.3248], ["Zn", 0.5317, 0.1967, 0.086], ["O", 0.4745, 0.646, 0.4798], ["O", 0.1388, 0.4058, 0.6576], ["O", 0.6586, 0.4898, 0.5528], ["O", 0.796, 0.6724, 0.1545], ["Zn", 0.0193, 0.55, 0.9271], ["O", 0.3252, 0.6058, 0.0066], ["O", 0.9501, 0.8412, 0.2211], ["O", 0.6609, 0.0424, 0.892], ["Sc", 0.6883, 0.3866, 0.6673], ["Zn", 0.4601, 0.465, 0.2031], ["O", 0.2805, 0.0046, 0.2133], ["Zn", 0.3003, 0.1799, 0.9205], ["Zn", 0.5915, 0.6432, 0.5956], ["Zn", 0.624, 0.9483, 0.758], ["O", 0.206, 0.5209, 0.4045], ["Zn", 0.4796, 0.0366, 0.8828], ["Zn", 0.1941, 0.6556, 0.3404], ["O", 0.0361, 0.4976, 0.1995], ["Zn", 0.8209, 0.4311, 0.8826], ["O", 0.7948, 0.1128, 0.5029], ["O", 0.6938, 0.8646, 0.0726], ["O", 0.3314, 0.2172, 0.6413], ["O", 0.4339, 0.862, 0.0887], ["O", 0.1519, 0.2631, 0.2546], ["O", 0.832, 0.5615, 0.3767], ["O", 0.767, 0.9792, 0.2786], ["O", 0.9089, 0.8176, 0.9693], ["Zn", 0.2519, 0.5001, 0.9041], ["Sc", 0.7787, 0.7213, 0.0082], ["Sc", 0.125, 0.57, 0.6794], ["O", 0.3217, 0.0235, 0.9357], ["Zn", 0.8404, 0.6284, 0.6919], ["O", 0.2822, 0.7881, 0.8452], ["O", 0.9873, 0.273, 0.0465], ["Zn", 0.6632, 0.4003, 0.0403], ["Zn", 0.9577, 0.8437, 0.8323], ["O", 0.887, 0.8507, 0.4615], ["O", 0.7606, 0.4502, 0.1634], ["O", 0.6726, 0.741, 0.3281], ["O", 0.5184, 0.8701, 0.8401], ["Zn", 0.0871, 0.0968, 0.751], ["Zn", 0.7617, 0.8276, 0.2178], ["O", 0.2817, 0.6026, 0.6447], ["Zn", 0.9231, 0.0021, 0.2052], ["Zn", 0.9481, 0.4631, 0.3173], ["Zn", 0.257, 0.8697, 0.2903], ["Zn", 0.6164, 0.5769, 0.8341], ["Zn", 0.8261, 0.4986, 0.514]]}, "run_times": ["r²SCAN and HSE06 on the channel's crystal in our DFT code (8 atoms): 8 s on 16 vCPUs (Intel Xeon).", "melt, quench and vibrations of the glass with PET-MAD, 6 runs (131 atoms): 2,087 to 3,070 s each on 4 vCPUs (AMD EPYC).", "r²SCAN relaxation of the glass in our DFT code, 6 runs (131 atoms): 145 to 1,230 s each on 16 vCPUs (AMD EPYC, Intel Xeon).", "levels of the glass in our DFT code, once with HSE06 and twice with dielectric-dependent PBE0, 6 runs (131 atoms): 496 to 3,375 s each on 16 vCPUs (AMD EPYC, Intel Xeon).", "melt and quench of the insulator on the channel with PET-MAD, 10 runs (307 atoms): 758 to 4,069 s each on 16 vCPUs (AMD EPYC, Intel Xeon).", "r²SCAN relaxation of the stack in our DFT code, 10 runs (403 atoms): 287 to 671 s each on 16 vCPUs (AMD EPYC, Intel Xeon)."]}